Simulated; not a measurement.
{"formula": "KPbGeBr5", "space_group": "C2/c", "property": "relaxed structure and formation energy", "method": {"name": "r²SCAN+rVV10", "program": "dft"}, "notes": ["A learned potential took the relaxation's first steps, and DFT finished it. No distortion of lower symmetry was looked for, except any that an order of spins or orbitals brings, so the crystal may be unstable against one.", "The values with spin–orbit coupling rest on a further run, with no atom moved. All the others leave it out. In our tests on four compounds of Pb, formation energies lay 0.12 eV per atom below measured enthalpies on average without the coupling, and 0.03 below with it.", "The hull is built from a list of measured and predicted phases of these elements, in the same method. Most of those were relaxed by a learned potential and then loosely by DFT, which in a few left the potential's cell as it was.", "Without spin–orbit coupling, which lowers free atoms of Tl, Pb, Bi and Po, the cohesive energy is too high.", "A label such as Br1 counts that element's sites, in the structure's order.", "The formation energy is relative to bcc K, fcc Pb, diamond Ge and solid Br₂.", "Our list of phases has no other structure of this formula, so none was compared.", "Without spin–orbit coupling, the gap in r²SCAN+rVV10 of a halide of Tl or Pb is typically about 10% too narrow.", "With spin–orbit coupling a gap in r²SCAN+rVV10 is usually too narrow, so it needn't be nearer the real one than the gap without."], "structure": {"cell": {"a": 10.559, "b": 11.395, "c": 10.231, "beta": 113.11}, "sites": [["K", "4e", 0, 0.089, 0.25], ["Pb", "4c", 0.25, 0.25, 0], ["Ge", "4e", 0, 0.4923, 0.25], ["Br", "4e", 0, 0.8061, 0.25], ["Br", "8f", 0.0103, 0.3386, 0.0749], ["Br", "8f", 0.2132, 0.0069, 0.0975]], "relaxed_in": "r²SCAN+rVV10", "before_relaxation": {"source": "a calculated one from the Alexandria database", "space_group": "C2/c", "cell": {"a": 10.658, "b": 11.671, "c": 10.896, "beta": 113.67}, "sites": [["K", "4e", 0, 0.0767, 0.25], ["Pb", "4c", 0.25, 0.25, 0], ["Ge", "4e", 0, 0.4822, 0.25], ["Br", "4e", 0, 0.7916, 0.25], ["Br", "8f", 0.0205, 0.3304, 0.0883], ["Br", "8f", 0.2148, 0.01, 0.0906]]}}, "values": {"formation_energy_eV_per_atom": -1.057, "energy_above_hull_meV_per_atom": 66, "cohesive_energy_eV_per_atom": 2.99, "band_gap_eV": 2.84, "gap_is_direct": false, "least_direct_gap_eV": 3.08, "density_g_per_cm3": 4.21, "volume_Å3_per_atom": 35.38, "magnetic_order": "none", "formation_energy_with_spin_orbit_eV_per_atom": -1.021, "band_gap_with_spin_orbit_eV": 2.32, "least_direct_gap_with_spin_orbit_eV": 2.46, "dimensions_of_bonding": 3, "is_polar": false, "nearest_neighbours_Å": {"Ge–Br": 2.54, "Pb–Br": 2.94, "K–Br": 3.22}, "neighbours": {"K": "7 Br at 3.22 to 3.55 Å", "Pb": "6 Br (2 at 2.94, 2 at 3.02 and 2 at 3.09 Å) [PbBr₆ octahedron, angles 75 to 105°]", "Ge": "4 Br (2 at 2.54 and 2 at 2.82 Å) [GeBr₄, with angles of 89, 93, 96 and 173°]", "Br1": "2 Pb at 2.94 Å and 1 K at 3.22 Å", "Br2": "1 Ge at 2.54 Å, 1 Pb at 3.09 Å and 1 K at 3.39 Å", "Br3": "1 Ge at 2.82 Å, 1 Pb at 3.02 Å and 2 K at 3.34 and 3.55 Å"}, "lowest_mixture_of_other_formulas": [{"formula": "KPb2Br5", "space_group": "P2_1/c", "share_of_atoms": 0.5, "formation_energy_eV_per_atom": -1.308, "structure_is_from": "the Materials Project"}, {"formula": "KGeBr3", "space_group": "P2_1/m", "share_of_atoms": 0.312, "formation_energy_eV_per_atom": -1.161, "structure_is_from": "the Materials Project"}, {"formula": "GeBr2", "space_group": "P2_1/c", "share_of_atoms": 0.188, "formation_energy_eV_per_atom": -0.563, "structure_is_from": "the Materials Project"}], "energy_above_that_mixture_meV_per_atom": 66}, "notes_on_the_results": {"notes": ["Through its 6 Br, Pb shares corners with 2 Pb (Pb–Br–Pb 155°) and 4 Ge. Through its 4 Br, Ge shares corners with 4 Pb. That count leaves out K.", "No moments survive from a start with parallel spins.", "The band gap is indirect, from a point near k = (0.75, 0, −0.58) to Γ. The least direct gap lies at a point near k = (0.09, 0, 0.07). Here k is in the reciprocal axes of the conventional cell."], "on_the_method": {"known_error": "On compounds with a large volume per atom in our tests, it missed measured formation enthalpies by 0.06 eV per atom and volumes by 1.7% on average. Its competing phases and elements may have used any of our builds. Put on one zero, their energies agreed within 0.13 meV per atom in nine of ten, but about one magnetic run in fifty ended in another state."}}, "run_times": {"relaxation_and_ground_state": ["The learned potential PET-MAD, first guess at the structure, which DFT may not use (16 atoms): 14 s on 4 vCPUs (AMD EPYC).", "r²SCAN+rVV10 single point (16 atoms, 18 k-points, spin-polarised): 10 s on 16 vCPUs (Intel Xeon).", "r²SCAN+rVV10 single point (16 atoms, 12 k-points): 10 s on 4 vCPUs (Intel Xeon).", "r²SCAN+rVV10 relaxation, 2 runs (16 atoms): 22 s (18 k-points, 9 steps) and 23 s (96 k-points, 5 steps) on 16 vCPUs (Intel Xeon).", "r²SCAN+rVV10 single point with band energies, 3 runs (16 atoms, 18 k-points): from 7 s (bands at 10 k-points) to 20 s (bands at 45 k-points) on 16 vCPUs (Intel Xeon), summing to 42 s.", "r²SCAN+rVV10+SOC single point with band energies, 2 runs (16 atoms, 12 k-points): 18 s (with a search for the band edges over many further k-points) and 20 s (bands at 13 k-points) on 16 vCPUs (Intel Xeon).", "Together these used 38 vCPU-minutes."]}}